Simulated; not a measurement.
{"formula": "In3Te4", "space_group": "R-3m", "property": "surface energy and work function", "of": {"face": "(1 0 -1 4)", "termination": "Te, with In at 0.67 Å beneath it as cut"}, "method": {"name": "r²SCAN+rVV10 on a slab", "program": "dft", "known_error": "In our r²SCAN tests, work functions were 0.2 eV too low on average and up to 0.7 (37 faces of 16 crystals), and five elements' mean surface energies within 21% of measurement; compounds' are untested."}, "notes": ["The surface stress is rough: in our test on one face of a metal, it went from 0.8 to 1.9 N/m with the mesh and the thickness.", "Layers, chains or molecules can stay where the learned potential left them, with forces under the limit, so the outer atoms' moves are unsure.", "The cut parts a slightly buckled plane of atoms, and a face that ends in the whole plane can have very different values.", "The cut breaks 9.6 In–Te (2.87 to 3.20 Å) bonds per nm², for the two new faces together.", "The slab is bare and stoichiometric. A learned potential (PET-OMat) chose its cut and starting positions, from which r²SCAN+rVV10 relaxed it. A reconstruction may have been missed, and no other thickness was tried.", "The values leave out spin–orbit coupling."], "structure": {"cell": {"a": 4.279, "c": 41.022}, "sites": [["In", "3a", 0, 0, 0], ["In", "6c", 0, 0, 0.4257], ["Te", "6c", 0, 0, 0.1279], ["Te", "6c", 0, 0, 0.2907]], "relaxed_in": "r²SCAN+rVV10", "starting_structure": "a calculated one from the Materials Project", "slab": {"atoms": 28, "thickness_A": 13.9, "surface_cell": {"a": 4.28, "b": 14.54, "gamma": 90.0}}}, "values": {"surface_energy_J_per_m2": 0.42, "work_function_eV": 4.84, "tensile_surface_stress_averaged_over_directions_N_per_m": 0.5, "outer_atoms_move_out_from_slab_middle_A": {"Te": 0.57}}, "ground_state": {"method": "r²SCAN+rVV10", "program": "dft", "energy_above_hull_meV_per_atom": 23, "magnetic_order": "none"}, "notes_on_the_results": {"notes": ["Another cut of this face gives 0.44 J/m²."]}, "run_times": {"this_property": ["The learned potential PET-OMat, first guess at the structure, which DFT may not use (7 atoms): 10 s on 4 vCPUs (Intel Xeon).", "The learned potential PET-OMat, screening and relaxations of candidate slabs, 3 runs (at most 112 atoms): from 73 s (1 face) to 4.3 min (15 faces) on 16 vCPUs (AMD EPYC), summing to 7.2 min.", "r²SCAN+rVV10 relaxation in a fixed cell, 4 runs (cell with vacuum): from 17 s (7 atoms, 81 k-points, 4 steps) to 64 min (56 atoms, 15 k-points, 15 steps) on 16 vCPUs, summing to 1.8 h.", "r²SCAN+rVV10 single point (7 atoms, 169 k-points, cell with vacuum): 21 s on 4 vCPUs (Intel Xeon).", "r²SCAN+rVV10 single point, 7 runs: from 24 s (7 atoms, 845 k-points) to 16 min (56 atoms, 28 k-points, cell with vacuum) on 16 vCPUs, summing to 25 min.", "Together these used 37 vCPU-hours.", "These runs were for 4 cuts of its faces together."]}}